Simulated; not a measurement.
{"formula": "Zr3RuN", "space_group": "Cmcm", "property": "Bader charges", "method": {"name": "r²SCAN, with Bader's analysis of the density", "program": "our DFT code", "known_error": "In our tests on over 100 crystals, our DFT code's and VASP's mean charges of an element differed by 0.01 e in the median, and by about 0.3 e at most, in perchlorates, where our DFT code's match a calculation with all the electrons."}, "notes": ["Sites are numbered by element in the order of the structure's list, and are given only where an element's atoms differ by 0.05 e or more.", "A Bader charge is not an oxidation state: in a salt it's usually smaller, and in an alloy it also counts how the atoms share the space.", "Our own script averages the atoms' charges, and gives any maximum of the density on a bond between two like atoms of a non-metal or metalloid to those atoms.", "Electrons between the atoms, as in an electride, count as an atom's unless the density has a maximum there."], "structure": {"cell": {"a": 3.296, "b": 11.6, "c": 8.784}, "sites": [["Zr", "4c", 0, 0.0572, 0.25], ["Zr", "8f", 0, 0.3691, 0.0587], ["Ru", "4c", 0, 0.744, 0.25], ["N", "4a", 0, 0, 0]], "relaxed_in": "r²SCAN", "starting_structure": "a calculated one from the Alexandria database"}, "values": {"mean_charges_e": {"Zr": 1.42, "Ru": -2.33, "N": -1.92}, "charges_of_unlike_sites_e": {"Zr1": 1.26, "Zr2": 1.5}, "mean_basin_volumes_Å3": {"Zr": 14.8, "Ru": 26.9, "N": 12.6}}, "ground_state": {"method": "r²SCAN", "program": "our DFT code", "energy_above_hull_meV_per_atom": 57, "magnetic_order": "none"}, "run_times": {"this_property": ["Our DFT code, r²SCAN single point with Bader charges (10 atoms, 600 k-points): 31 s on 4 vCPUs (AMD EPYC)."]}}